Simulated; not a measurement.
{"formula": "Al4Sb3As", "space_group": "P-43m", "property": "a dopant's or impurity's charge states, levels and formation energy", "of": {"defect": "interstitial Si"}, "series": ["Guests between the atoms in Al4Sb3As (P-43m)", "Si between the atoms in different crystals"], "results": {"r²SCAN+rVV10": {"method": {"name": "r²SCAN+rVV10 supercell at one k-point, searched from several starting structures in PBEsol, corrected for its size, and set against HSE06's band edges, with the energies of the states that are stable or nearly so from a larger supercell of 96 atoms at four k-points", "program": "VASP 6.6.1 for the supercells and the alignment of the band edges, and our DFT code for the host's permittivities, gap in HSE06 and competing phases, with our own scripts for the search, the relaxations and the size correction", "known_error": "As it's run here, against 10 measured levels of interstitials (all in Si or Ge), this method was 0.08 eV off on average, or 7% of the gap (18% at worst), where guessing mid-gap is 27% off. Any that it didn't find in the gap (2) count as at its edge. That passed our mark. The tests of the method as it's run here weren't blind: the calculation, and our rules for which values count, were refined after results on those cases had been seen, though nothing was fitted to them. Formation energies were checked only for 8 interstitial 3d metals in Si, and were 0.43 eV (16%) from measured ones on average, and mostly too low.", "formation_energies": "They are VASP's, all lowered by 0.02 eV, which is our DFT code's difference from it on single points at a charge of +2, each with its own elements. That is because VASP's PAW files here are lighter."}, "values": {"host_band_gap_in_HSE06_eV": 1.42, "stable_charges": [2, 0], "transition_levels": [{"charges": "+2/0", "above_valence_band_eV": 1.02, "below_conduction_band_eV": 0.41}], "formation_energy_with_fermi_level_at_valence_band_top_eV": {"+2": 1.12, "+1": 2.33, "0": 3.16, "-1": 4.62, "-2": 6.03}, "formation_energy_with_fermi_level_in_mid_gap_eV": 2.55, "growth_for_these_energies": {"favours_the_defect": "most", "chemical_potentials_from_elements_at_0_K_eV": {"Si": 0.0}, "in_equilibrium_with": ["elemental Si"]}}, "bader_charges": {"method": "Bader's partition of r²SCAN+rVV10's density in our DFT code, on VASP's structures and spins, in units of e. They are usually much smaller than formal charges.", "by_the_cell's_charge": {"+2": {"guest": 0.1, "nearest_neighbours": [{"element": "Al", "count": 4, "mean_charge": 1.85, "in_the_perfect_crystal": 1.91}, {"element": "Sb", "count": 6, "mean_charge": -1.65, "in_the_perfect_crystal": -1.87}]}, "0": {"guest": -0.91, "nearest_neighbours": [{"element": "Al", "count": 4, "mean_charge": 1.89, "in_the_perfect_crystal": 1.91}, {"element": "Sb", "count": 4, "mean_charge": -1.64, "in_the_perfect_crystal": -1.87}]}}}, "second_code": {"method": "Our DFT code repeated the stable states in r²SCAN+rVV10 as single points on VASP's structures and spins, with its own PAW files and its own energies of the elements. It then searched each for a lower electronic state, with the spin free and the atoms held. The structures, the band edges, any change in a larger supercell and any hydrogen-like estimate are taken from the first calculation, so those aren't checked.", "levels_above_valence_band": {"(+2/0)": {"VASP_eV": 1.02, "dft_eV": 1.03, "difference_as_percent_of_the_gap": 1.0}}, "formation_energy_from_the_elements_in_mid_gap": {"VASP_eV": 2.57, "dft_eV": 2.55, "difference_as_percent": -0.7}, "search_by_charge": {"+2": "It found no state more than 0.05 eV lower.", "0": "It found no state more than 0.05 eV lower."}}}, "HSE06": {"method": {"name": "HSE06 supercell at one k-point, with the atoms relaxed from where r²SCAN+rVV10 left them after a search in PBEsol, and corrected for its size, with r²SCAN+rVV10's changes of energy in a larger supercell of 96 atoms at four k-points", "program": "Our DFT code, after the semilocal runs in VASP 6.6.1, with our own scripts for the search, the relaxations and the size correction", "known_error": "As it's run here, against 9 measured levels of interstitials (all in Si or Ge), this method was 0.13 eV off on average, or 12% of the gap (28% at worst), where guessing mid-gap is 26% off. Any that it didn't find in the gap (2) count as at its edge. That missed our pass mark, since it lacked over a fifth of the levels. It gave no value for 1 more. The tests of the method as it's run here weren't blind: the calculation, and our rules for which values count, were refined after results on those cases had been seen, though nothing was fitted to them."}, "values": {"host_band_gap_eV": 1.42, "stable_charges": [2, 0, -2], "further_charges_may_be_stable": true, "transition_levels": [{"charges": "+2/0", "above_valence_band_eV": 1.01, "below_conduction_band_eV": 0.41}, {"charges": "0/-2", "above_valence_band_eV": 1.39, "below_conduction_band_eV": 0.04}]}}, "DD-RSH-CAM": {"method": {"name": "DD-RSH-CAM supercell at one k-point, with the atoms relaxed from where r²SCAN+rVV10 left them after a search in PBEsol, and corrected for its size, with r²SCAN+rVV10's changes of energy in a larger supercell of 96 atoms at four k-points", "program": "Our DFT code, after the semilocal runs in VASP 6.6.1, with our own scripts for the search, the relaxations and the size correction", "known_error": "As it's run here, against 9 measured levels of interstitials (all in Si or Ge), this method was 0.23 eV off on average, or 20% of the gap (54% at worst), and mostly too high, where guessing mid-gap is 26% off. Any that it didn't find in the gap (2) count as at its edge. That missed our pass mark, since it lacked over a fifth of the levels. It gave no value for 1 more. The tests of the method as it's run here weren't blind: the calculation, and our rules for which values count, were refined after results on those cases had been seen, though nothing was fitted to them."}, "values": {"host_band_gap_eV": 1.47, "stable_charges": [2, 0, -2], "further_charges_may_be_stable": true, "transition_levels": [{"charges": "+2/0", "above_valence_band_eV": 1.06, "below_conduction_band_eV": 0.41}, {"charges": "0/-2", "above_valence_band_eV": 1.44, "below_conduction_band_eV": 0.03}]}}}, "agreement": "The functionals r²SCAN+rVV10, HSE06 and DD-RSH-CAM agree that this defect can turn positive (a donor level), but not on whether it can also turn negative (an acceptor level): in r²SCAN+rVV10 it is stable at a charge of +2 and 0; in HSE06 and DD-RSH-CAM at +2, 0 and −2. A level counts here however deep it is, and needn't dope the crystal. Further charges may be stable in HSE06 and DD-RSH-CAM. Of the levels that can be compared, (+2/0) differs most: r²SCAN+rVV10, HSE06 and DD-RSH-CAM put it 72%, 71% and 72% of the way up their gaps, and differ by 1% of the gap. These results aren't independent: the hybrids start from r²SCAN+rVV10's structures and spins, or from each other's, and try no other charge, and r²SCAN+rVV10 takes HSE06's band edges.", "formation_energy_from_the_elements_in_mid_gap": {"about": "The guest comes from its element at 0 K, and any atom that it replaces returns to its own, so no compound limits their chemical potentials. The Fermi level is in the middle of HSE06's gap, and each method has its own lowest charge there. The elements have r²SCAN's structures and magnetic orders in each method, but for weak moments and moves worth under 0.05 eV, and any change that r²SCAN found in a larger supercell is added in each. Unless it's noted otherwise, the r²SCAN and rev-vdW-DF2 values are VASP's, shifted by our DFT code's difference from it on single points in r²SCAN. The HSE06 value comes from the same code and supercells as its levels, with no dispersion forces. The rev-vdW-DF2 value comes from single points in VASP on r²SCAN's structures and spins, at each charge within 0.5 eV of the lowest in r²SCAN. HSE06's and rev-vdW-DF2's formation energies haven't been checked against measurements.", "r²SCAN+rVV10": {"program": "VASP, shifted towards our DFT code", "charge": 2, "energy_eV": 2.55}, "HSE06": {"program": "our DFT code", "charge": 2, "energy_eV": 2.66, "by_charge_with_fermi_level_at_valence_band_top_eV": {"+2": 1.24, "0": 3.26, "−2": 6.03}}, "rev-vdW-DF2": {"program": "VASP, shifted towards our DFT code", "charge": 2, "energy_eV": 2.2}, "agreement": {"on_the_sign": "they agree", "spread_eV": 0.46, "spread_as_percent_of_the_mean_size": 19}}, "explaining_quantities": {"about": "These are for the first supercell, and the charges that came out stable, except those whose energy is only an estimate. Each functional relaxes from the last one's structure, and stops once it's predicted to gain under 8 meV more (16 in r²SCAN, after its first step), so distances may be a few hundredths of an Å off its own minimum, or still the last one's. One k-point can split bonds that should be equal, by as much as 6% for a soft centre in a narrow gap, and so a splitting of that size doesn't show a real distortion. A guest's move off its site may be false too. Orbitals are Kohn–Sham ones at the supercell's one k-point, which misses the band edges, and count from that functional's own valence-band top with no correction for the cell's charge, so they aren't transition levels. The nearest atoms needn't all be bonded.", "host_band_edges_on_r²SCAN+rVV10's_structure_with_the_mean_potentials_aligned": {"r²SCAN+rVV10": {"valence_band_top_eV": 0.0, "conduction_band_bottom_eV": 1.13}, "HSE06": {"valence_band_top_eV": -0.26, "conduction_band_bottom_eV": 1.17}}, "host_static_permittivity_in_r²SCAN_principal_values": [11.3, 11.3, 11.3], "r²SCAN+rVV10": {"moments_and_shares": "within VASP's atomic spheres", "by_charge": {"+2": {"nearest_atoms_Å": {"Al": [2.87, 2.87, 2.88, 2.88], "Sb": [2.95, 2.97, 2.98, 3.02, 3.03, 3.04]}, "largest_move_of_a_host_atom_Å": 0.18, "the_cell's_moment_μB": 0, "highest_filled_orbital": {"eV": -0.59, "percent_on_the_guest": 0}, "lowest_empty_orbital": {"eV": 1.38, "percent_on_the_guest": 30}}, "0": {"no_atom_moved_in_this_functional": true, "nearest_atoms_Å": {"Al": [2.56, 2.57, 2.58, 2.58], "Sb": [2.92, 2.98, 2.98, 3.03]}, "largest_move_of_a_host_atom_Å": 0.36, "the_cell's_moment_μB": 0, "highest_filled_orbital": {"eV": 0.41, "percent_on_the_guest": 26}, "lowest_empty_orbital": {"eV": 1.5, "percent_on_the_guest": 11}}}}, "HSE06": {"moments_and_shares": "Hirshfeld's and Voronoi's, in our DFT code", "by_charge": {"+2": {"no_atom_moved_in_this_functional": true, "nearest_atoms_Å": {"Al": [2.86, 2.87, 2.87, 2.88], "Sb": [2.95, 2.97, 2.98, 3.02, 3.03, 3.04]}, "largest_move_of_a_host_atom_Å": 0.18, "the_cell's_moment_μB": 0, "highest_filled_orbital": {"eV": -0.63, "percent_on_the_guest": 0}, "lowest_empty_orbital": {"eV": 1.73, "percent_on_the_guest": 22}}, "0": {"no_atom_moved_in_this_functional": true, "nearest_atoms_Å": {"Al": [2.56, 2.57, 2.58, 2.58], "Sb": [2.92, 2.98, 2.98, 3.03]}, "largest_move_of_a_host_atom_Å": 0.36, "the_cell's_moment_μB": 0, "highest_filled_orbital": {"eV": 0.44, "percent_on_the_guest": 23}, "lowest_empty_orbital": {"eV": 1.84, "percent_on_the_guest": 7}}, "-2": {"nearest_atoms_Å": {"Al": [2.36, 2.43, 2.44], "As": [2.44]}, "largest_move_of_a_host_atom_Å": 1.4, "the_cell's_moment_μB": 0, "highest_filled_orbital": {"eV": 0.73, "percent_on_the_guest": 18}, "lowest_empty_orbital": {"eV": 2.0, "percent_on_the_guest": 2}}}}, "DD-RSH-CAM": {"moments_and_shares": "Hirshfeld's and Voronoi's, in our DFT code", "by_charge": {"+2": {"no_atom_moved_in_this_functional": true, "nearest_atoms_Å": {"Al": [2.86, 2.87, 2.87, 2.88], "Sb": [2.95, 2.97, 2.98, 3.02, 3.03, 3.04]}, "largest_move_of_a_host_atom_Å": 0.18, "the_cell's_moment_μB": 0, "highest_filled_orbital": {"eV": -0.62, "percent_on_the_guest": 0}, "lowest_empty_orbital": {"eV": 1.8, "percent_on_the_guest": 20}}, "0": {"no_atom_moved_in_this_functional": true, "nearest_atoms_Å": {"Al": [2.56, 2.57, 2.58, 2.58], "Sb": [2.92, 2.98, 2.98, 3.03]}, "largest_move_of_a_host_atom_Å": 0.36, "the_cell's_moment_μB": 0, "highest_filled_orbital": {"eV": 0.43, "percent_on_the_guest": 22}, "lowest_empty_orbital": {"eV": 1.9, "percent_on_the_guest": 6}}, "-2": {"nearest_atoms_Å": {"Al": [2.37, 2.43, 2.44], "As": [2.44]}, "largest_move_of_a_host_atom_Å": 1.4, "the_cell's_moment_μB": 0, "highest_filled_orbital": {"eV": 0.7, "percent_on_the_guest": 18}, "lowest_empty_orbital": {"eV": 2.05, "percent_on_the_guest": 2}}}}}, "structure": {"host": {"relaxed_in": "r²SCAN+rVV10", "relaxed_by": "our DFT code", "cell": {"a": 6.035}, "sites": [["Al", "4e", 0.2401, 0.2401, 0.2401], ["Sb", "3c", 0, 0.5, 0.5], ["As", "1a", 0, 0, 0]], "starting_structure": "an ordered model of a disordered alloy, made by putting other elements into a structure from the Materials Project or the Crystallography Open Database and relaxing it with the learned potential PET-OMat"}, "defect_in_r²SCAN+rVV10": {"supercell_vectors_Å": [[-6.035, -6.035, 6.035], [-6.035, 6.035, 6.035], [-6.035, 0.0, -12.07]], "the_16_nearest_atoms_from_the_guest_by_charge_Å": {"+2": [["Al", -1.69, -1.63, -1.64], ["Al", 1.65, 1.7, -1.63], ["Al", 1.66, -1.63, 1.7], ["Al", -1.65, 1.68, 1.66], ["Sb", -0.01, -2.95, 0.02], ["Sb", -0.03, 0.05, -2.97], ["Sb", 2.98, 0.04, 0.04], ["Sb", -3.02, 0.05, 0.01], ["Sb", 0.0, 0.05, 3.03], ["Sb", -0.01, 3.04, 0.02], ["Al", 1.56, -1.53, -4.44], ["Al", 1.57, -4.43, -1.55], ["Al", 4.46, -1.53, -1.54], ["Al", -1.59, -4.42, 1.59], ["Al", -1.63, 1.64, -4.43], ["Al", -1.58, -1.51, 4.49]], "0": [["Al", 1.33, -1.29, 1.76], ["Al", -1.34, -1.29, -1.77], ["Al", -1.36, 1.38, 1.7], ["Al", 1.36, 1.39, -1.7], ["Sb", -0.01, -2.92, 0.0], ["Sb", 2.98, 0.05, 0.04], ["Sb", -2.98, 0.06, -0.05], ["Sb", 0.0, 3.03, 0.0], ["As", 0.03, 0.06, -3.37], ["As", -0.03, 0.06, 3.37], ["Al", 1.45, -4.5, -1.6], ["Al", -1.46, -4.5, 1.59], ["Al", -4.54, -1.39, 1.56], ["Al", 4.53, -1.39, -1.58], ["Al", 4.54, 1.47, 1.66], ["Al", -4.56, 1.47, -1.67]]}}}, "notes": {"on all the methods": ["Charges from +4 to −2 were calculated, in a supercell of 48 atoms whose images lie 10.5 Å apart. There, at one mean-value k-point, away from Γ, VASP relaxed 199 defect structures with PBEsol, and then, with r²SCAN+rVV10, the best at each charge that the defect held. A relaxation stops, often at its first step in the second functional, once it is predicted to gain under 4 meV more in the first or 8 meV in the second (16 after its first step), and that gain is counted. One that runs out of steps may have up to 50 meV left. The size correction (after Kumagai and Oba) uses a static permittivity of 11.3. Of the structures in PBEsol, 120 began from random places, at charges of +2, +1, 0, −1 and −2, and one of these came to no usable end. An earlier best structure at each such charge was also relaxed further in PBEsol, towards a tolerance of 0.2 meV. Where PBEsol left other forms near the best there, the lowest few were relaxed in r²SCAN+rVV10 too. Last, nine in PBEsol began from the best structure of a nearby charge. That stage, with its finds carried to nearby charges, lowered the first supercell's own state by 0.11 eV at 0. Since the first supercell's size can decide between close structures, three more of them, at charges of +2, −1 and −2, were relaxed in r²SCAN+rVV10 in a larger one too. No clearly lower state came of that.", "Only its likeliest places and some random ones were calculated, so a lower one may have been missed.", "A guest that takes a host atom's site, and leaves that atom between the others, can count as this defect too, but the search often misses such forms. The values aren't compared with those of the two as separate defects, which may cost less.", "Only the nearest neighbours are listed, so longer bonds may be left out.", "Every value leaves out spin–orbit coupling, which in r²SCAN+rVV10 narrows the host's gap by 0.18 eV (16%).", "The host was relaxed with its symmetry kept. On a coarser k-mesh that both codes took, VASP's gap with the supercell's PAW files differs from our DFT code's in HSE06 by +0.018 eV (+1.3%), and in DD-RSH-CAM by +0.088 eV (+6.0%). The conduction-band bottom is set by our DFT code's gap, so depths below it from VASP's cells would change by as much against VASP's own.", "DD-RSH-CAM's share of exact exchange comes from the electronic permittivity in r²SCAN, and wasn't made self-consistent. Fitted to the screening in the random-phase approximation on r²SCAN's bands, its inverse range is 1.16 Å⁻¹.", "The search can still miss a lower structure. In 91 settled defects of a random sample, twelve further random starting structures at each charge that they held lowered the least energy at some Fermi level by over 0.1 eV in 11, in r²SCAN's first supercell. The median of those falls was 0.4 eV (17% of the gap), and the largest 1.9 eV. Counting unstable charges too, 27 of 424 states fell by over 0.1 eV. This record's search had one more round than was tested there, and how often that still misses a structure wasn't measured.", "At a charge of 0, the search's last stage replaced its earlier state, for a gain of under 0.5 eV. That earlier state could still be the lower in a larger supercell or a hybrid.", "To scale any error here, 0.1 eV is 7% of this crystal's gap in HSE06. The tests and other runs of ours that the methods' notes cite mostly used earlier builds of the programs."], "on r²SCAN+rVV10": ["Aligned by the mean electrostatic potential, HSE06's valence-band top lies 0.26 eV below r²SCAN+rVV10's, and its conduction-band bottom 0.04 eV above r²SCAN+rVV10's, whose gap is 1.13 eV with the supercell's settings. Unless it is said below, a deep level stays put while those edges move, so its depth changes by that edge's shift.", "With r²SCAN+rVV10, VASP also relaxed the states that are stable or nearly so in a larger supercell, of 96 atoms whose images lie 14.8 Å apart, and corrected them likewise. That changed their energies by −0.15 eV at +2, −0.14 eV at +1, −0.06 eV at 0, +0.07 eV at −1 and +0.06 eV at −2. In that cell they and the perfect crystal were last relaxed with four k-points in place of one, which by itself changed their energies by up to 0.19 eV, except that a state with a trapped or a widely spread carrier kept one, and takes that change from a state without it. The results include those changes, while the structures and the relaxation that follows a capture are the first cell's. Any other charge takes the change of the nearest one that was repeated. Counting from the valence-band top, the first cell alone gave (+2/0) at 0.97 eV; (0/−1) at 1.34 eV. A still larger cell might move the formation energy by up to as much again, either way.", "The level (+2/0) takes more than one electron at once (negative U), and there the charge +1 lies 0.19 eV higher. No negative state was found to be stable in the gap (though the crossing (0/−2) lies only 0.01 eV inside the conduction band).", "At a charge of +2, it has 4 Al at 2.88 Å and 6 Sb at 2.95 to 3.04 Å. At a charge of 0, it has 4 Al at 2.57 Å and 4 Sb at 2.92 to 3.03 Å.", "At a charge of −2 it or the atoms near it can rearrange, but the best such structure that was found misses being stable by 0.03 eV where it comes nearest: it has 3 Al at 2.36 to 2.44 Å and 1 As at 2.45 Å, and one As atom has moved 1.4 Å away from it.", "The following capture's numbers are only for information, and aren't settled, since a carrier has a wide orbital, which so small a cell confines. At a charge of 0 the defect can capture a hole from the valence-band top, which frees 0.82 eV. The atoms then rearrange, by 22.6 amu^½ Å in mass-weighted distance. An atom moves by 1.5 Å or more, even to the nearest copy of the final structure. Any error in HSE06's gap passes into these energies. So this capture's relaxation probably includes a step from one well to another, which one pair of parabolas doesn't describe, and no phonon energy, Huang–Rhys factor, barrier or width is given. This capture is at the level (+1/0), 0.82 eV above the valence-band top and 0.60 eV below the conduction-band bottom. That isn't among the levels above, since the state at a charge of +1 misses being stable by 0.19 eV where it comes nearest. In that state, with one unpaired electron and 37% of the atoms' spin on one Si, it has 4 Al at 2.73 to 2.94 Å and 6 Sb at 2.82 to 3.19 Å.", "With the Fermi level at the valence-band top, the formation energy is 2.28 eV at a charge of +4 and 2.16 eV at +3. By these runs those charges are never stable, and in a larger cell the defect may not keep them.", "The chemical potentials rest on energies at 0 K in r²SCAN+rVV10, by our DFT code, of the elements, the host and any competing phases, each relaxed within its symmetry and searched for lower magnetic states in small cells. Those phases were picked from lists of known and predicted crystals by earlier calculations and learned potentials' estimates, so one may have been missed. Unmeasured cells that seem to be only the host with a little of the guest weren't counted."], "on HSE06": ["Our DFT code then relaxed the perfect cell and seven of the defect's structures in HSE06, on the same lattice but without dispersion forces. The perfect cell's atoms moved by up to 0.01 Å, which gained 0.00 eV, and the defect's structures were given the same moves beforehand. The valence-band top and the gap of 1.42 eV are HSE06's by our DFT code for the crystal's own cell, whose atoms were relaxed likewise, but on a k-mesh and with its symmetry kept. That hardly changed the gap.", "At each structure's end our DFT code searched for a lower electronic state, with the net spin free. The atoms were held in that search, so it can miss a state that is lower only once they have moved. For the states that count it found none more than 0.03 eV lower.", "With r²SCAN+rVV10, VASP also relaxed the states that are stable or nearly so in a larger supercell, of 96 atoms whose images lie 14.8 Å apart, and corrected them likewise. That changed their energies by −0.15 eV at +2, −0.14 eV at +1, −0.06 eV at 0, +0.07 eV at −1 and +0.06 eV at −2. In that cell they and the perfect crystal were last relaxed with four k-points in place of one, which by itself changed their energies by up to 0.19 eV, except that a state with a trapped or a widely spread carrier kept one, and takes that change from a state without it. HSE06 wasn't run in that cell, and its energies at those charges are given the same changes. Any other charge takes the change of the nearest one that was repeated.", "As the Fermi level rises through the gap, the defect's charge goes from +2 to 0, then −2. (+2/0) lies 1.01 eV above the valence-band top and 0.41 eV below the conduction-band bottom. It takes more than one electron at once (negative U), and there the charge +1 lies 0.13 eV higher. (0/−2) lies 1.39 eV above the valence-band top and 0.04 eV below the conduction-band bottom. It takes more than one electron at once, but there the charge −1 lies 0.01 eV higher, so near that a negative U isn't shown.", "Counting from the valence-band top, the study from r²SCAN+rVV10's energies, in the same gap, has (+2/0) at 1.02 eV.", "At a charge of +2, it has 4 Al at 2.87 Å and 6 Sb at 2.95 to 3.04 Å. At a charge of 0, it has 4 Al at 2.57 Å and 4 Sb at 2.92 to 3.03 Å. At a charge of −2, it has 3 Al at 2.36 to 2.44 Å and 1 As at 2.44 Å, and one As atom has moved 1.4 Å away from it.", "The defect's own relaxation in HSE06 gained 0.01 eV at +4, 0.01 eV at +3, 0.00 eV at +2, 0.04 eV at +1, 0.00 eV at 0, 0.01 eV at −1 and 0.01 eV at −2.", "The following capture's numbers are only for information, and aren't settled, since one of its two states isn't counted as stable. At a charge of 0 the defect can capture a hole from the valence-band top, which frees 0.88 eV. The atoms then rearrange, by 22.4 amu^½ Å in mass-weighted distance, and give 0.37 eV to phonons, so the emission peaks at 0.51 eV. An atom moves by 1.5 Å or more, even to the nearest copy of the final structure. Any error in HSE06's gap passes into these energies. So this capture's relaxation probably includes a step from one well to another, which one pair of parabolas doesn't describe, and no phonon energy, Huang–Rhys factor, barrier or width is given. This capture is at the level (+1/0), 0.88 eV above the valence-band top and 0.54 eV below the conduction-band bottom. That isn't among the levels above, since the state at a charge of +1 misses being stable by 0.13 eV where it comes nearest. In that state, with one unpaired electron, it has 4 Al at 2.70 to 2.95 Å and 6 Sb at 2.77 to 3.22 Å.", "That near the conduction-band bottom, and at so high a charge, (0/−2) may not lie in the gap at all, given the error of the correction for the cell's size."], "on DD-RSH-CAM": ["Our DFT code then relaxed the perfect cell and seven of the defect's structures in DD-RSH-CAM, on the same lattice but without dispersion forces. The perfect cell's atoms hardly moved. The valence-band top and the gap of 1.47 eV are DD-RSH-CAM's by our DFT code for the crystal's own cell, whose atoms were relaxed likewise, but on a k-mesh and with its symmetry kept. That hardly changed the gap. DD-RSH-CAM's share of exact exchange falls from 100% at short range to 10% at long range, which is the inverse of the crystal's electronic permittivity, and is half way between at 0.4 Å.", "At each structure's end our DFT code searched for a lower electronic state, with the net spin free. The atoms were held in that search, so it can miss a state that is lower only once they have moved. For the states that count it found none more than 0.03 eV lower.", "With r²SCAN+rVV10, VASP also relaxed the states that are stable or nearly so in a larger supercell, of 96 atoms whose images lie 14.8 Å apart, and corrected them likewise. That changed their energies by −0.15 eV at +2, −0.14 eV at +1, −0.06 eV at 0, +0.07 eV at −1 and +0.06 eV at −2. In that cell they and the perfect crystal were last relaxed with four k-points in place of one, which by itself changed their energies by up to 0.19 eV, except that a state with a trapped or a widely spread carrier kept one, and takes that change from a state without it. DD-RSH-CAM wasn't run in that cell, and its energies at those charges are given the same changes. Any other charge takes the change of the nearest one that was repeated.", "As the Fermi level rises through the gap, the defect's charge goes from +2 to 0, then −2. (+2/0) lies 1.06 eV above the valence-band top and 0.41 eV below the conduction-band bottom. It takes more than one electron at once (negative U), and there the charge +1 lies 0.12 eV higher. (0/−2) lies 1.44 eV above the valence-band top and 0.03 eV below the conduction-band bottom. It takes more than one electron at once, but there the charge −1 lies 0.05 eV higher, so near that a negative U isn't shown.", "Counting from the valence-band top, the study from r²SCAN+rVV10's energies, in HSE06's gap of 1.4 eV, has (+2/0) at 1.02 eV. That puts (+2/0) 0.41 eV below HSE06's conduction-band bottom.", "At a charge of +2, it has 4 Al at 2.87 Å and 6 Sb at 2.95 to 3.04 Å. At a charge of 0, it has 4 Al at 2.57 Å and 4 Sb at 2.92 to 3.03 Å. At a charge of −2, it has 3 Al at 2.37 to 2.44 Å and 1 As at 2.44 Å, and one As atom has moved 1.4 Å away from it.", "The defect's own relaxation in DD-RSH-CAM gained 0.01 eV at +4, 0.01 eV at +3, 0.00 eV at +2, 0.02 eV at +1, 0.00 eV at 0, 0.00 eV at −1 and 0.01 eV at −2.", "The following capture's numbers are only for information, and aren't settled, since one of its two states isn't counted as stable. At a charge of 0 the defect can capture a hole from the valence-band top, which frees 0.94 eV. The atoms then rearrange, by 22.4 amu^½ Å in mass-weighted distance, and give 0.39 eV to phonons, so the emission peaks at 0.55 eV. An atom moves by 1.5 Å or more, even to the nearest copy of the final structure. Any error in DD-RSH-CAM's gap passes into these energies. So this capture's relaxation probably includes a step from one well to another, which one pair of parabolas doesn't describe, and no phonon energy, Huang–Rhys factor, barrier or width is given. This capture is at the level (+1/0), 0.94 eV above the valence-band top and 0.54 eV below the conduction-band bottom. That isn't among the levels above, since the state at a charge of +1 misses being stable by 0.12 eV where it comes nearest. In that state, with one unpaired electron, it has 4 Al at 2.70 to 2.97 Å and 6 Sb at 2.75 to 3.23 Å.", "That near the conduction-band bottom, and at so high a charge, (0/−2) may not lie in the gap at all, given the error of the correction for the cell's size."]}, "run_times": ["HSE06 single point, with a search for lower states, in our DFT code, 2 runs (48 to 49 atoms): 87 to 130 s each on 8 vCPUs (AMD EPYC).", "HSE06 relaxation, with a search for lower states, in our DFT code (48 atoms): 15 s on one H200.", "HSE06 band edges of the host in our DFT code (8 atoms): 7 s on 16 vCPUs (AMD EPYC).", "HSE06 relaxation of the host's own cell in our DFT code (8 atoms): 12 s on 8 vCPUs (Intel Xeon).", "HSE06 band edges of the host in our DFT code (8 atoms): 7 s on 8 vCPUs (AMD EPYC).", "HSE06 relaxation, with a search for lower states, in our DFT code, 8 runs (49 atoms): 104 to 628 s each on 8 vCPUs (AMD EPYC, Intel Xeon).", "DD-RSH-CAM single point, with a search for lower states, in our DFT code, 2 runs (48 to 49 atoms): 124 to 380 s each on 8 vCPUs (AMD EPYC, Intel Xeon).", "DD-RSH-CAM relaxation, with a search for lower states, in our DFT code, 9 runs (48 to 49 atoms): 78 to 890 s each on 8 vCPUs (AMD EPYC, Intel Xeon).", "DD-RSH-CAM band edges of the host in our DFT code (8 atoms): 8 s on 16 vCPUs (AMD EPYC).", "DD-RSH-CAM relaxation of the host's own cell in our DFT code (8 atoms): 22 s on 8 vCPUs (Intel Xeon).", "DD-RSH-CAM band edges of the host in our DFT code (8 atoms): 44 s on 8 vCPUs (Intel Xeon).", "HSE06 single point of a reference in our DFT code (2 atoms): 7 s on 8 vCPUs (AMD EPYC).", "r²SCAN+rVV10 single point, with a search for lower states, in our DFT code, 3 runs (48 to 49 atoms): 59 to 104 s each on 8 vCPUs (Intel Xeon).", "r²SCAN+rVV10 single point of a reference in our DFT code (2 atoms): 3 s on 8 vCPUs (AMD EPYC)."]}